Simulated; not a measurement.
{"formula": "MoCl3", "space_group": "P-31c", "property": "infrared spectrum", "method": {"name": "r²SCAN+U+rVV10 (U = 2.7 eV on Mo), from the harmonic vibrations at Γ and the Born charges, with those charges from Berry phases, and with the electronic permittivity in HSE06", "program": "dft", "known_error": "In our tests of r²SCAN on 200 measured infrared and Raman lines of 41 crystals, half of the frequencies were within 1.6% and nine in ten within 7%, soft ones worst, but no intensity was compared with a measurement; none of those tests was on a magnet."}, "notes": ["By symmetry, the optical modes are 3A1g + 8Eg, seen in Raman spectra alone; 4A2u + 7Eu, seen in infrared spectra alone; and 3A1u + 5A2g, seen in neither.", "Only a few kinds of bond are examined in naming a mode's motion, so it may also stretch others.", "The magnetic order has less symmetry than the atoms, and the modes are averaged over its domains, so any splitting that it causes is left out.", "The lines are at their harmonic, transverse frequencies. Stability away from Γ wasn't calculated. Intensities are areas, averaged over directions and for a mole of the formula as it's written. A relative one has the largest as 100, and is null where symmetry forbids the line. Brackets give the direction of the field that is absorbed. Only the main shares of the kinetic energy are given.", "The remaining notes are on the crystal's structure and ground state.", "r²SCAN+U+rVV10 can choose the wrong magnetic order, or give one to a crystal that really has none."], "caution": "Some of these results are doubtful; see the notes after them.", "values": {"infrared_active_lines": 11, "strongest_line_cm-1": 288, "its_intensity_km_per_mol": 357, "total_intensity_km_per_mol": 517, "highest_polar_longitudinal_frequency_cm-1": 342, "lines": [{"frequency_cm-1": 26, "symmetry": "Eg", "relative_intensity": null, "raman_active": true, "kinetic_energy": "Cl 51%, Mo 49%"}, {"frequency_cm-1": 52, "symmetry": "A2g", "relative_intensity": null, "raman_active": false, "kinetic_energy": "Mo 53%, Cl 47%"}, {"frequency_cm-1": 103, "symmetry": "Eg", "relative_intensity": null, "raman_active": true, "kinetic_energy": "Cl 98%"}, {"frequency_cm-1": 106, "symmetry": "Eu (⊥ c)", "relative_intensity": 0, "raman_active": false, "kinetic_energy": "Cl 98%"}, {"frequency_cm-1": 111, "symmetry": "A2g", "relative_intensity": null, "raman_active": false, "kinetic_energy": "Cl 94%"}, {"frequency_cm-1": 113, "symmetry": "A2u (∥ c)", "relative_intensity": 0, "raman_active": false, "kinetic_energy": "Cl 79%, Mo 21%"}, {"frequency_cm-1": 119, "symmetry": "A2u (∥ c)", "relative_intensity": 0, "raman_active": false, "kinetic_energy": "Mo 52%, Cl 48%"}, {"frequency_cm-1": 121, "symmetry": "A2g", "relative_intensity": null, "raman_active": false, "kinetic_energy": "Mo 64%, Cl 36%"}, {"frequency_cm-1": 137, "symmetry": "Eu (⊥ c)", "relative_intensity": 0, "raman_active": false, "kinetic_energy": "Mo 58%, Cl 42%"}, {"frequency_cm-1": 138, "symmetry": "Eg", "relative_intensity": null, "raman_active": true, "kinetic_energy": "Mo 53%, Cl 47%"}, {"frequency_cm-1": 143, "symmetry": "Eg", "relative_intensity": null, "raman_active": true, "kinetic_energy": "Cl 82%, Mo 18%"}, {"frequency_cm-1": 145, "symmetry": "A1u", "relative_intensity": null, "raman_active": false, "kinetic_energy": "Cl 100%"}, {"frequency_cm-1": 148, "symmetry": "Eu (⊥ c)", "relative_intensity": 1, "raman_active": false, "kinetic_energy": "Cl 87%"}, {"frequency_cm-1": 149, "symmetry": "A1g", "relative_intensity": null, "raman_active": true, "kinetic_energy": "Cl 100%"}, {"frequency_cm-1": 252, "symmetry": "Eu (⊥ c)", "relative_intensity": 0, "raman_active": false, "kinetic_energy": "Cl 99%", "motion": "stretches Mo–Cl"}, {"frequency_cm-1": 252, "symmetry": "Eg", "relative_intensity": null, "raman_active": true, "kinetic_energy": "Cl 99%", "motion": "stretches Mo–Cl"}, {"frequency_cm-1": 261, "symmetry": "Eu (⊥ c)", "relative_intensity": 22, "raman_active": false, "kinetic_energy": "Cl 97%", "motion": "stretches Mo–Cl"}, {"frequency_cm-1": 263, "symmetry": "Eg", "relative_intensity": null, "raman_active": true, "kinetic_energy": "Cl 97%", "motion": "stretches Mo–Cl"}, {"frequency_cm-1": 263, "symmetry": "A2u (∥ c)", "relative_intensity": 0, "raman_active": false, "kinetic_energy": "Cl 66%, Mo 34%", "motion": "stretches Mo–Cl"}, {"frequency_cm-1": 264, "symmetry": "A2g", "relative_intensity": null, "raman_active": false, "kinetic_energy": "Cl 67%, Mo 33%", "motion": "stretches Mo–Cl"}, {"frequency_cm-1": 283, "symmetry": "A1u", "relative_intensity": null, "raman_active": false, "kinetic_energy": "Cl 100%", "motion": "stretches Mo–Cl"}, {"frequency_cm-1": 287, "symmetry": "Eg", "relative_intensity": null, "raman_active": true, "kinetic_energy": "Cl 60%, Mo 40%", "motion": "stretches Mo–Cl"}, {"frequency_cm-1": 288, "symmetry": "Eu (⊥ c)", "relative_intensity": 100, "raman_active": false, "kinetic_energy": "Cl 60%, Mo 40%", "motion": "stretches Mo–Cl"}, {"frequency_cm-1": 289, "symmetry": "A1g", "relative_intensity": null, "raman_active": true, "kinetic_energy": "Cl 100%", "motion": "stretches Mo–Cl"}, {"frequency_cm-1": 291, "symmetry": "A1u", "relative_intensity": null, "raman_active": false, "kinetic_energy": "Cl 100%", "motion": "stretches Mo–Cl"}, {"frequency_cm-1": 292, "symmetry": "A1g", "relative_intensity": null, "raman_active": true, "kinetic_energy": "Cl 100%", "motion": "stretches Mo–Cl"}, {"frequency_cm-1": 303, "symmetry": "Eu (⊥ c)", "relative_intensity": 2, "raman_active": false, "kinetic_energy": "Cl 66%, Mo 34%", "motion": "stretches Mo–Cl"}, {"frequency_cm-1": 304, "symmetry": "Eg", "relative_intensity": null, "raman_active": true, "kinetic_energy": "Cl 66%, Mo 34%", "motion": "stretches Mo–Cl"}, {"frequency_cm-1": 326, "symmetry": "A2u (∥ c)", "relative_intensity": 18, "raman_active": false, "kinetic_energy": "Cl 54%, Mo 46%", "motion": "stretches Mo–Cl"}, {"frequency_cm-1": 344, "symmetry": "A2g", "relative_intensity": null, "raman_active": false, "kinetic_energy": "Cl 55%, Mo 45%", "motion": "stretches Mo–Cl"}]}, "structure": {"cell": {"a": 6.193, "c": 11.684}, "sites": [["Mo", "2a", 0, 0, 0.25], ["Mo", "2c", "1/3", "2/3", 0.25], ["Cl", "12i", 0.0106, 0.3335, 0.1293]], "relaxed_in": "r²SCAN+U+rVV10 (U = 2.7 eV on Mo)", "starting_structure": "a measured one from the Crystallography Open Database"}, "ground_state": {"method": "r²SCAN+U+rVV10", "program": "dft", "energy_above_hull_meV_per_atom": 0, "magnetic_order": "antiferromagnetic"}, "notes_on_the_results": {"notes": ["Those differ slightly, which adds to the error of any difference between the runs, and can by itself fail a check.", "The field's k-mesh was a little too coarse. So HSE06's response is corrected by half of the change that PBEsol+U shows from that mesh to a converged one, since HSE06's electronic permittivity changed by about that share in our tests. Uncorrected, the mean electronic permittivity is 3.72. In our tests HSE06's electronic permittivity was 5% below the measured one in MnO, and 7 to 25% below PBEsol+U's in four oxides.", "The Born charges, as means over directions and each element's atoms, are 2.69 for Mo and −0.90 for Cl. A line's dipole needn't follow from the mean Born charges, since their principal values run from 1.73 to 3.18 for Mo and from −1.62 to −0.20 for Cl.", "The remaining notes are on the crystal's structure and ground state.", "Its volume ends 9% larger than in the measured structure from which it began, which is beyond the usual error.", "The crystal's relaxation began in space group C2/c with 16 atoms in the primitive cell, and ended within 0.03 Å of the higher symmetry of space group P-31c.", "A U works against bonds between atoms of Mo or W, and favours moments in their place. In this crystal, atoms of Mo or W have moments, and their polyhedra share edges or faces. Not all such neighbours really bond. But if these do, their moments, their couplings and the gap may be false, and a form with shorter bonds may be more stable.", "The gap in r²SCAN+U+rVV10 may be too narrow, but a U on Mo or W can also open a gap in a crystal that is really a metal."]}, "run_times": {"this_property": ["r²SCAN+U+rVV10 finite-difference Γ-point phonons with their ground state (16 atoms, 32 k-points, spin-polarised): 6.2 min on 16 vCPUs (AMD EPYC).", "r²SCAN+U+rVV10 single point with Berry-phase polarisation, 27 runs (16 atoms, 32 k-points, spin-polarised): 9 to 19 s each on 16 vCPUs (AMD EPYC), summing to 6.3 min.", "HSE06 single point (16 atoms, 8 k-points, spin-polarised): 30 s on 16 vCPUs (AMD EPYC).", "HSE06 DFPT permittivity and Born charges with their ground state (16 atoms, 8 k-points, spin-polarised): 15 min on 32 vCPUs (AMD EPYC).", "PBEsol+U single point (16 atoms, 32 k-points, spin-polarised): 16 s on 4 vCPUs (AMD EPYC).", "PBEsol+U single point (16 atoms, 108 k-points, spin-polarised): 17 s on 16 vCPUs (AMD EPYC).", "PBEsol+U single point with band energies, 3 runs (16 atoms, 108 k-points, spin-polarised): from 24 s (bands at 30 k-points) to 38 s (bands at 78 k-points) on 16 vCPUs (AMD EPYC), summing to 90 s.", "PBEsol+U DFPT permittivity and Born charges with their ground state (16 atoms, 8 k-points, spin-polarised): 48 s on 16 vCPUs (AMD EPYC).", "PBEsol+U DFPT permittivity and Born charges with their ground state (16 atoms, 32 k-points, further k-points of its own for the field's response, spin-polarised): 46 s on 16 vCPUs (AMD EPYC).", "Together these used 12 vCPU-hours."]}}